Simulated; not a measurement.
{"formula": "CuInSeS", "space_group": "I2_12_12_1", "property": "Pockels effect", "method": {"name": "r²SCAN perturbation theory for χ⁽²⁾, the Raman tensors, the Born charges and the vibrations at Γ, in a clamped cell at 0 K and at low optical frequency", "program": "The DFT code, with our own scripts for combining those by Veithen, Gonze and Ghosez's formula", "known_error": "The error of these figures isn't known, since our tests against measurement counted no such run."}, "notes": ["The remaining notes are on the crystal's structure and ground state.", "r²SCAN puts Cu's and Ag's filled d levels too high, so such a compound's gap is typically 0.6 to 1.1 eV too narrow, and can close."], "structure": {"cell": {"a": 5.653, "b": 5.663, "c": 11.411}, "sites": [["Cu", "4c", 0, 0.25, 0.14], ["In", "4c", 0, 0.25, 0.6274], ["Se", "4b", 0.25, 0.4639, 0], ["S", "4a", 0.2275, 0, 0.25]], "relaxed_in": "r²SCAN", "starting_structure": "a calculated one from the Materials Project"}, "values": {"largest_r_pm_per_V": null, "largest_n3r_pm_per_V": null, "largest_n3r_over_the_permittivity_along_the_field_pm_per_V": null}, "ground_state": {"method": "r²SCAN", "program": "dft", "energy_above_hull_meV_per_atom": 5, "magnetic_order": "none"}, "notes_on_the_results": {"notes": ["This run failed a check, so its figures are only in these notes, as calculated, and aren't given as values. In r²SCAN the gap is only 0.20 eV, which is too small for us to rely on a response of third order. In r²SCAN the least direct gap is only 0.20 eV, which is too small for us to rely on a response of third order. In r²SCAN the least direct gap is only 0.20 eV, which is too small for us to rely on the response to a field. The response to a field didn't converge with the k-points. The DFT code puts the error of ε∞ at 0.89.", "The electrons' response keeps r²SCAN's own gap, which is about 0.2 eV on its k-mesh, though a mesh can miss the band edges. The cell is clamped, as above its acoustic resonances, so the part that a piezoelectric strain adds is left out.", "r in pm/V, with its electrons' and its ions' parts in brackets, and x, y and z along a, b and c: r₄₁ = +2.16 (+0.47, +1.69), r₅₂ = +1.93 (+0.48, +1.45), r₆₃ = +1.33 (+0.47, +0.87), and symmetry gives the rest.", "The largest coefficient for any polarisation of the light and direction of the field is 2.19 pm/V, for light polarised at θ = 48° from z and φ = 58° from x, and a field at θ = 73° from z and φ = 29° from x. The clamped permittivity along that field is 13.5.", "Of that coefficient, taken as positive, the electrons give +0.52 pm/V and the ions +1.67. The ions' largest parts come from the vibrations at 162 cm⁻¹ (+1.29 pm/V, with its kinetic energy 66% on Se and 30% on Cu), 212 cm⁻¹ (−0.50 pm/V, with 64% on Se and 36% on In) and 283 cm⁻¹ (+0.37 pm/V, with 79% on S and 16% on In).", "The electrons' refractive index n at low frequency is 3.273 for light polarised along a, 3.312 along b and 3.270 along c. A field E changes the refractive index n by −n³rE/2.", "The product n³r reaches 77.6 pm/V, for about the same light and field as r.", "The ratio of n³r to the clamped permittivity along the field reaches 5.77 pm/V, for about the same light and field as n³r.", "The k-points, the basis and the real-space grids leave an error of up to about 13% of the largest entry of χ⁽²⁾ or of the Raman tensors. That is the program's own bound, whose part from the k-points was 2 to 25 times the true error in our tests. Copper's filled 3d levels lie too high in r²SCAN, which often makes the gap far too narrow, so the electrons' response may be several times too large."]}, "run_times": {"this_property": ["r²SCAN DFPT Raman tensors and χ⁽²⁾ with their ground state (8 atoms, 4×4×4 k-mesh, 2,016-point non-uniform k-mesh for the field's response in a reduced basis): 2.6 h on 32 vCPUs (AMD EPYC).", "r²SCAN DFPT Γ-point phonons, permittivity and Born charges with their ground state (8 atoms, 200 k-points, 8,400-point non-uniform k-mesh for the field's response in a reduced basis): 34 min on 32 vCPUs (AMD EPYC).", "r²SCAN DFPT permittivity and Born charges with their ground state (8 atoms, 864 k-points): 2.2 h on 32 vCPUs (AMD EPYC).", "Together these used 172 vCPU-hours."]}}